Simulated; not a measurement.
{"formula": "GeO2", "space_group": "P4_2/mnm", "property": "a dopant's or impurity's charge states, levels and formation energy", "of": {"defect": "interstitial C"}, "series": ["Guests between the atoms in GeO2 (P4_2/mnm)", "C between the atoms in different crystals"], "results": {"r²SCAN": {"method": {"name": "r²SCAN supercell at one k-point, searched from several starting structures in PBEsol, corrected for its size, and set against HSE06's band edges, with the energies of the states that are stable or nearly so from a larger supercell of 234 atoms", "program": "VASP 6.6.1 for the supercells and the alignment of the band edges, and our DFT code for the host's permittivities, gap in HSE06 and competing phases, with our own scripts for the search, the relaxations and the size correction", "known_error": "As it's run here, against 10 measured levels of interstitials (all in Si or Ge), this method was 0.08 eV off on average, or 7% of the gap (18% at worst), where guessing mid-gap is 27% off. Any that it didn't find in the gap (2) count as at its edge. That passed our mark. The tests of the method as it's run here weren't blind: the calculation, and our rules for which values count, were refined after results on those cases had been seen, though nothing was fitted to them. Formation energies were checked only for 8 interstitial 3d metals in Si, and were 0.43 eV (16%) from measured ones on average, and mostly too low.", "formation_energies": "They are VASP's, all lowered by 0.34 eV, which is our DFT code's difference from it on single points at a charge of +2, each with its own elements. That is because VASP's PAW files here are lighter. At a charge of +4 the shifted energy still lies about 0.20 eV above our DFT code's. The codes' difference can change with the guest's valence and bonds, so at another charge most of that shift may not apply."}, "values": {"host_band_gap_in_HSE06_eV": 3.76, "stable_charges": [4, 2, 0], "further_charges_may_be_stable": true, "transition_levels": [{"charges": "+4/+2", "above_valence_band_eV": 1.79, "below_conduction_band_eV": 1.96}, {"charges": "+2/0", "above_valence_band_eV": 3.33, "below_conduction_band_eV": 0.42}], "formation_energy_with_fermi_level_at_valence_band_top_eV": {"+4": -3.45, "+3": -1.06, "+2": 0.13, "0": 6.8}, "formation_energy_with_fermi_level_in_mid_gap_eV": 3.89, "growth_for_these_energies": {"favours_the_defect": "most", "chemical_potentials_from_elements_at_0_K_eV": {"C": 0.0}, "in_equilibrium_with": ["elemental C"]}}, "bader_charges": {"method": "Bader's partition of r²SCAN's density in our DFT code, on VASP's structures and spins, in units of e. They are usually much smaller than formal charges.", "by_the_cell's_charge": {"+4": {"guest": 2.34, "nearest_neighbours": [{"element": "O", "count": 3, "mean_charge": -1.24, "in_the_perfect_crystal": -1.3}]}, "+2": {"guest": 1.18, "nearest_neighbours": [{"element": "O", "count": 3, "mean_charge": -1.2, "in_the_perfect_crystal": -1.3}]}, "0": {"guest": 0.28, "nearest_neighbours": [{"element": "O", "count": 1, "mean_charge": -1.24, "in_the_perfect_crystal": -1.3}]}}}, "second_code": {"method": "Our DFT code repeated the stable states in r²SCAN as single points on VASP's structures and spins, with its own PAW files and its own energies of the elements. It then searched each for a lower electronic state, with the spin free and the atoms held. The structures, the band edges, any change in a larger supercell and any hydrogen-like estimate are taken from the first calculation, so those aren't checked.", "levels_above_valence_band": {"(+4/+2)": {"VASP_eV": 1.79, "dft_eV": 1.89, "difference_as_percent_of_the_gap": 2.6}, "(+2/0)": {"VASP_eV": 3.33, "dft_eV": 3.31, "difference_as_percent_of_the_gap": -0.6}}, "formation_energy_from_the_elements_in_mid_gap": {"VASP_eV": 4.22, "dft_eV": 3.89, "difference_as_percent": -8.0}, "search_by_charge": {"+4": "It found no state more than 0.05 eV lower.", "+2": "It found no state more than 0.05 eV lower.", "0": "It found no state more than 0.05 eV lower."}}}, "HSE06": {"method": {"name": "HSE06 supercell at one k-point, with the atoms relaxed from where r²SCAN left them after a search in PBEsol, and also from where the other hybrid did, and corrected for its size, with r²SCAN's changes of energy in a larger supercell of 234 atoms", "program": "Our DFT code, after the semilocal runs in VASP 6.6.1, with our own scripts for the search, the relaxations and the size correction", "known_error": "As it's run here, against 9 measured levels of interstitials (all in Si or Ge), this method was 0.13 eV off on average, or 12% of the gap (28% at worst), where guessing mid-gap is 26% off. Any that it didn't find in the gap (2) count as at its edge. That missed our pass mark, since it lacked over a fifth of the levels. It gave no value for 1 more. The tests of the method as it's run here weren't blind: the calculation, and our rules for which values count, were refined after results on those cases had been seen, though nothing was fitted to them."}, "values": {"host_band_gap_eV": 3.78, "stable_charges": [4, 2, 0], "further_charges_may_be_stable": true, "transition_levels": [{"charges": "+4/+2", "above_valence_band_eV": 1.9, "below_conduction_band_eV": 1.87}, {"charges": "+2/0", "above_valence_band_eV": 3.41, "below_conduction_band_eV": 0.36}]}}, "DD-RSH-CAM": {"method": {"name": "DD-RSH-CAM supercell at one k-point, with the atoms relaxed from where r²SCAN left them after a search in PBEsol, and also from where the other hybrid did, and corrected for its size, with r²SCAN's changes of energy in a larger supercell of 234 atoms", "program": "Our DFT code, after the semilocal runs in VASP 6.6.1, with our own scripts for the search, the relaxations and the size correction", "known_error": "As it's run here, against 9 measured levels of interstitials (all in Si or Ge), this method was 0.23 eV off on average, or 20% of the gap (54% at worst), and mostly too high, where guessing mid-gap is 26% off. Any that it didn't find in the gap (2) count as at its edge. That missed our pass mark, since it lacked over a fifth of the levels. It gave no value for 1 more. The tests of the method as it's run here weren't blind: the calculation, and our rules for which values count, were refined after results on those cases had been seen, though nothing was fitted to them."}, "values": {"host_band_gap_eV": 5.19, "stable_charges": [4, 2, 0], "further_charges_may_be_stable": true, "transition_levels": [{"charges": "+4/+2", "above_valence_band_eV": 2.99, "below_conduction_band_eV": 2.2}, {"charges": "+2/0", "above_valence_band_eV": 4.4, "below_conduction_band_eV": 0.79}]}}}, "agreement": "The functionals r²SCAN, HSE06 and DD-RSH-CAM agree that this defect can turn positive (a donor level), and that it is stable at a charge of +4, +2 and 0. A level counts here however deep it is, and needn't dope the crystal. Further charges may be stable in each. Of the levels that can be compared, (+4/+2) differs most: r²SCAN, HSE06 and DD-RSH-CAM put it 48%, 50% and 58% of the way up their gaps, and differ by 10% of the gap. These results aren't independent: the hybrids start from r²SCAN's structures and spins, or from each other's, and try no other charge, and r²SCAN takes HSE06's band edges.", "formation_energy_from_the_elements_in_mid_gap": {"about": "The guest comes from its element at 0 K, and any atom that it replaces returns to its own, so no compound limits their chemical potentials. The Fermi level is in the middle of HSE06's gap, and each method has its own lowest charge there. The elements have r²SCAN's structures and magnetic orders in each method, but for weak moments and moves worth under 0.05 eV, and any change that r²SCAN found in a larger supercell is added in each. Unless it's noted otherwise, the r²SCAN and rev-vdW-DF2 values are VASP's, shifted by our DFT code's difference from it on single points in r²SCAN. The HSE06 value comes from the same code and supercells as its levels, with no dispersion forces. The rev-vdW-DF2 value comes from single points in VASP on r²SCAN's structures and spins, at each charge within 0.5 eV of the lowest in r²SCAN. HSE06's and rev-vdW-DF2's formation energies haven't been checked against measurements. The charge in mid-gap is +2 in r²SCAN, +4 in HSE06, +4 in rev-vdW-DF2. The shift of VASP's values is 0.34 eV downwards.", "r²SCAN": {"program": "VASP, shifted towards our DFT code", "charge": 2, "energy_eV": 3.89}, "HSE06": {"program": "our DFT code", "charge": 4, "energy_eV": 3.59, "by_charge_with_fermi_level_at_valence_band_top_eV": {"+4": -3.96, "+2": -0.15, "0": 6.68}}, "rev-vdW-DF2": {"program": "VASP, shifted towards our DFT code", "charge": 4, "energy_eV": 3.46}, "agreement": {"on_the_sign": "they agree", "spread_eV": 0.43, "spread_as_percent_of_the_mean_size": 12}}, "explaining_quantities": {"about": "These are for the first supercell, and the charges that came out stable, except those whose energy is only an estimate. Each functional relaxes from the last one's structure, and stops once it's predicted to gain under 8 meV more (16 in r²SCAN, after its first step), so distances may be a few hundredths of an Å off its own minimum, or still the last one's. One k-point can split bonds that should be equal, by as much as 6% for a soft centre in a narrow gap, and so a splitting of that size doesn't show a real distortion. A guest's move off its site may be false too. Orbitals are Kohn–Sham ones at the supercell's one k-point, which misses the band edges, and count from that functional's own valence-band top with no correction for the cell's charge, so they aren't transition levels. The nearest atoms needn't all be bonded.", "host_band_edges_on_r²SCAN's_structure_with_the_mean_potentials_aligned": {"r²SCAN": {"valence_band_top_eV": 0.0, "conduction_band_bottom_eV": 2.48}, "HSE06": {"valence_band_top_eV": -0.94, "conduction_band_bottom_eV": 2.82}}, "host_static_permittivity_in_r²SCAN_principal_values": [10.5, 14.3, 14.3], "r²SCAN": {"moments_and_shares": "within VASP's atomic spheres", "by_charge": {"+4": {"nearest_atoms_Å": {"O": [1.29, 1.3, 1.3, 2.46]}, "largest_move_of_a_host_atom_Å": 1.82, "the_cell's_moment_μB": 0, "highest_filled_orbital": {"eV": -0.31, "percent_on_the_guest": 0}, "lowest_empty_orbital": {"eV": 3.25, "percent_on_the_guest": 4}}, "+2": {"nearest_atoms_Å": {"O": [1.42, 1.42, 1.43], "Ge": [1.9]}, "largest_move_of_a_host_atom_Å": 1.11, "the_cell's_moment_μB": 0, "highest_filled_orbital": {"eV": 0.35, "percent_on_the_guest": 17}, "lowest_empty_orbital": {"eV": 3.45, "percent_on_the_guest": 1}}, "0": {"nearest_atoms_Å": {"O": [1.22, 2.5], "Ge": [1.9, 1.92]}, "largest_move_of_a_host_atom_Å": 0.84, "the_cell's_moment_μB": 0, "highest_filled_orbital": {"eV": 0.68, "percent_on_the_guest": 18}, "lowest_empty_orbital": {"eV": 3.61, "percent_on_the_guest": 1}}}}, "HSE06": {"moments_and_shares": "Hirshfeld's and Voronoi's, in our DFT code", "by_charge": {"+4": {"nearest_atoms_Å": {"O": [1.28, 1.28, 1.29, 2.45]}, "largest_move_of_a_host_atom_Å": 1.79, "the_cell's_moment_μB": 0, "highest_filled_orbital": {"eV": -0.3, "percent_on_the_guest": 0}, "lowest_empty_orbital": {"eV": 4.62, "percent_on_the_guest": 1}}, "+2": {"nearest_atoms_Å": {"O": [1.41, 1.41, 1.43], "Ge": [1.89]}, "largest_move_of_a_host_atom_Å": 1.11, "the_cell's_moment_μB": 0, "highest_filled_orbital": {"eV": 0.67, "percent_on_the_guest": 23}, "lowest_empty_orbital": {"eV": 4.81, "percent_on_the_guest": 1}}, "0": {"nearest_atoms_Å": {"O": [1.21, 2.5], "Ge": [1.9, 1.92]}, "largest_move_of_a_host_atom_Å": 0.84, "the_cell's_moment_μB": 0, "highest_filled_orbital": {"eV": 0.91, "percent_on_the_guest": 26}, "lowest_empty_orbital": {"eV": 4.96, "percent_on_the_guest": 1}}}}, "DD-RSH-CAM": {"moments_and_shares": "Hirshfeld's and Voronoi's, in our DFT code", "by_charge": {"+4": {"nearest_atoms_Å": {"O": [1.27, 1.28, 1.28, 2.4]}, "largest_move_of_a_host_atom_Å": 1.6, "the_cell's_moment_μB": 0, "highest_filled_orbital": {"eV": -0.29, "percent_on_the_guest": 0}, "lowest_empty_orbital": {"eV": 6.14, "percent_on_the_guest": 1}}, "+2": {"nearest_atoms_Å": {"O": [1.41, 1.41, 1.43], "Ge": [1.9]}, "largest_move_of_a_host_atom_Å": 1.11, "the_cell's_moment_μB": 0, "highest_filled_orbital": {"eV": 0.99, "percent_on_the_guest": 25}, "lowest_empty_orbital": {"eV": 6.33, "percent_on_the_guest": 1}}, "0": {"nearest_atoms_Å": {"O": [1.2, 2.51], "Ge": [1.91, 1.93]}, "largest_move_of_a_host_atom_Å": 0.84, "the_cell's_moment_μB": 0, "highest_filled_orbital": {"eV": 1.25, "percent_on_the_guest": 28}, "lowest_empty_orbital": {"eV": 6.49, "percent_on_the_guest": 1}}}}}, "structure": {"host": {"relaxed_in": "r²SCAN", "relaxed_by": "our DFT code", "cell": {"a": 4.412, "c": 2.87}, "sites": [["Ge", "2a", 0, 0, 0], ["O", "4f", 0.3061, 0.3061, 0]], "starting_structure": "a measured one from the Crystallography Open Database"}, "defect_in_r²SCAN": {"supercell_vectors_Å": [[0.0, 8.823, -5.74], [8.823, 0.0, -5.74], [-8.823, 0.0, -5.74]], "the_16_nearest_atoms_from_the_guest_by_charge_Å": {"+4": [["O", -0.19, -1.28, 0.0], ["O", 0.12, 0.61, 1.14], ["O", 0.11, 0.61, -1.14], ["O", -2.07, 1.33, 0.0], ["O", 2.12, -0.95, -1.41], ["O", 2.12, -0.96, 1.43], ["O", 2.39, 1.47, 0.0], ["Ge", -1.19, 2.2, -1.42], ["Ge", -1.19, 2.2, 1.42], ["O", -2.39, -0.91, -1.42], ["O", -2.39, -0.91, 1.42], ["Ge", 2.95, -0.18, 0.02], ["Ge", -1.12, -2.31, -1.49], ["Ge", -1.12, -2.31, 1.5], ["O", -0.25, 2.97, 0.0], ["Ge", 1.2, -0.15, -2.86]], "+2": [["O", 0.22, 0.68, -1.22], ["O", 0.22, 0.68, 1.22], ["O", 0.67, -1.26, 0.0], ["Ge", -1.87, -0.33, 0.0], ["O", -1.74, -1.04, -1.63], ["O", -1.75, -1.04, 1.64], ["O", -2.24, 1.4, 0.0], ["O", 2.39, 1.34, 0.0], ["Ge", 1.48, 2.16, -1.42], ["Ge", 1.48, 2.16, 1.42], ["Ge", -0.79, -0.07, -2.89], ["Ge", -0.79, -0.07, 2.89], ["Ge", 1.45, -2.25, 1.47], ["Ge", 1.45, -2.25, -1.47], ["O", 0.59, 3.0, 0.0], ["O", 0.58, -1.37, -2.87]], "0": [["O", 0.19, 0.18, -1.19], ["Ge", -1.33, -1.33, -0.27], ["Ge", 1.08, 1.08, 1.16], ["O", -0.4, -2.17, 1.19], ["O", -2.17, -0.4, 1.19], ["O", 0.18, 0.18, 2.59], ["O", 2.43, -0.28, 1.08], ["O", -0.28, 2.43, 1.09], ["Ge", 1.3, 1.3, -1.95], ["O", 1.94, 1.93, -0.35], ["O", -2.1, -0.38, -1.78], ["O", -0.39, -2.1, -1.78], ["Ge", -1.17, -1.17, 2.56], ["O", -2.43, 1.85, -0.36], ["O", -0.22, 2.47, -1.82], ["O", 1.85, -2.43, -0.36]]}}}, "notes": {"on all the methods": ["Charges from +4 to 0 were calculated, in a supercell of 96 atoms whose images lie 10.5 Å apart. There, at one mean-value k-point, away from Γ, VASP relaxed 85 defect structures with PBEsol, and then, with r²SCAN, the best at each charge that the defect held. A relaxation stops, often at its first step in the second functional, once it is predicted to gain under 4 meV more in the first or 8 meV in the second (16 after its first step), and that gain is counted. One that runs out of steps may have up to 50 meV left. The size correction (after Kumagai and Oba) uses a static permittivity of 10.5 to 14.3 by axis. Of the structures in PBEsol, 48 began from random places, at charges of +4, +3, +2 and 0. Where PBEsol left other forms near the best there, the lowest few were relaxed in r²SCAN too. Last, nine in PBEsol began from the best structure of a nearby charge. That stage, with its finds carried to nearby charges, lowered the first supercell's own state by 0.25 eV at +4, 0.99 eV at +3 and 1.93 eV at +2.", "No run was made at a negative charge, since the search stops where PBEsol shows no level of the defect's own for more electrons, so such a state isn't ruled out.", "Only its likeliest places and some random ones were calculated, so a lower one may have been missed.", "A guest that takes a host atom's site, and leaves that atom between the others, can count as this defect too, but the search often misses such forms. The values aren't compared with those of the two as separate defects, which may cost less.", "Only the nearest neighbours are listed, so longer bonds may be left out.", "Every value leaves out spin–orbit coupling, which in r²SCAN hardly changes the host's gap.", "The host was relaxed with its symmetry kept. On a coarser k-mesh that both codes took, VASP's gap with the supercell's PAW files differs from our DFT code's in HSE06 by −0.042 eV (−1.1%), and in DD-RSH-CAM by −0.134 eV (−2.6%). The conduction-band bottom is set by our DFT code's gap, so depths below it from VASP's cells would change by as much against VASP's own.", "DD-RSH-CAM's share of exact exchange comes from the electronic permittivity in r²SCAN, and wasn't made self-consistent. Fitted to the screening in the random-phase approximation on r²SCAN's bands, its inverse range is 1.53 Å⁻¹.", "The search can still miss a lower structure. In 91 settled defects of a random sample, twelve further random starting structures at each charge that they held lowered the least energy at some Fermi level by over 0.1 eV in 11, in r²SCAN's first supercell. The median of those falls was 0.4 eV (17% of the gap), and the largest 1.9 eV. Counting unstable charges too, 27 of 424 states fell by over 0.1 eV. This record's values include no such further random structures.", "At a charge of +4, the stage with random starts replaced the search's earlier state, for a gain of under 0.5 eV. That earlier state didn't go on to any larger supercell or hybrid, where it could be the lower. ", "To scale any error here, 0.1 eV is 2.7% of this crystal's gap in HSE06. The tests and other runs of ours that the methods' notes cite mostly used earlier builds of the programs."], "on r²SCAN": ["Aligned by the mean electrostatic potential, HSE06's valence-band top lies 0.94 eV below r²SCAN's, and its conduction-band bottom 0.34 eV above r²SCAN's, whose gap is 2.48 eV with the supercell's settings. Unless it is said below, a deep level stays put while those edges move, so its depth changes by that edge's shift.", "With r²SCAN, VASP also relaxed the states that are stable or nearly so in a larger supercell, of 234 atoms whose images lie 13.5 Å apart, and corrected them likewise. That changed their energies by −0.10 eV at +4, +0.05 eV at +3, 0.00 eV at +2, −0.17 eV at +1 and −0.17 eV at 0. The results include those changes, while the structures are the first cell's. Any other charge takes the change of the nearest one that was repeated. Counting from the valence-band top, the first cell alone gave (+4/+2) at 1.74 eV; (+2/0) at 3.42 eV.", "The level (+4/+2) takes more than one electron at once (negative U), and there the charge +3 lies 0.60 eV higher. The level (+2/0) takes more than one electron at once (negative U), and there the charge +1 lies 0.34 eV higher by a hydrogen-like estimate.", "At a charge of +2, it has 3 O at 1.42 Å, and one Ge atom has moved 1.1 Å away from it. At a charge of +4, it has 3 O at 1.30 Å, and one Ge atom has moved 1.8 Å away from it. At a charge of 0, it has 1 O at 1.22 Å, and one O atom has moved 0.8 Å away from it.", "With the Fermi level less than 0.86 eV above the valence-band top its energy is below zero, so it would form until it had pushed the Fermi level back.", "The size correction reaches 2.5 eV in the first supercell, so the energy at a charge of +4 is less sure. HSE06 often makes so wide a gap too narrow, by a few tenths of an eV or, in the widest, by over 2 eV, so levels may lie further from one edge or both than is given, and one just inside the true gap may be missed. The edges' error also passes into the formation energies of charged states, and of those with a shallow or localised carrier.", "The chemical potentials rest on energies at 0 K in r²SCAN, by our DFT code, of the elements, the host and any competing phases, each relaxed within its symmetry and searched for lower magnetic states in small cells. Those phases were picked from lists of known and predicted crystals by earlier calculations and learned potentials' estimates, so one may have been missed. Unmeasured cells that seem to be only the host with a little of the guest weren't counted."], "on HSE06": ["Our DFT code then relaxed the perfect cell and six of the defect's structures in HSE06, on the same lattice. The perfect cell's atoms moved by up to 0.01 Å, which gained 0.04 eV, and the defect's structures were given the same moves beforehand. The valence-band top and the gap of 3.78 eV are HSE06's by our DFT code for the crystal's own cell, whose atoms were relaxed likewise, but on a k-mesh and with its symmetry kept. That widened the gap by 0.02 eV.", "At each structure's end our DFT code searched for a lower electronic state, with the net spin free. The atoms were held in that search, so it can miss a state that is lower only once they have moved. For the states that count it found none more than 0.03 eV lower.", "At a charge of +4 the defect was also relaxed from the structure and spin that it has in DD-RSH-CAM, which gave no clearly lower state that it holds tightly.", "With r²SCAN, VASP also relaxed the states that are stable or nearly so in a larger supercell, of 234 atoms whose images lie 13.5 Å apart, and corrected them likewise. That changed their energies by −0.10 eV at +4, +0.05 eV at +3, 0.00 eV at +2, −0.17 eV at +1 and −0.17 eV at 0. HSE06 wasn't run in that cell, and its energies at those charges are given the same changes. Any other charge takes the change of the nearest one that was repeated.", "As the Fermi level rises through the gap, the defect's charge goes from +4 to +2, then 0. (+4/+2) lies 1.90 eV above the valence-band top and 1.87 eV below the conduction-band bottom. It takes more than one electron at once (negative U), and there the charge +3 lies 0.69 eV higher. (+2/0) lies 3.41 eV above the valence-band top and 0.36 eV below the conduction-band bottom. It takes more than one electron at once (negative U), and there the charge +1 lies 0.27 eV higher by a hydrogen-like estimate. No negative state was found to be stable in the gap.", "Counting from the valence-band top, the study from r²SCAN's energies, in HSE06's gap of 3.76 eV on r²SCAN's structure, has (+4/+2) at 1.79 eV; (+2/0) at 3.33 eV.", "At a charge of +2, it has 3 O at 1.42 Å, and one Ge atom has moved 1.1 Å away from it. At a charge of +4, it has 3 O at 1.29 Å, and one Ge atom has moved 1.8 Å away from it. At a charge of 0, it has 1 O at 1.21 Å, and one O atom has moved 0.8 Å away from it.", "The defect's own relaxation in HSE06 gained 0.11 eV at +4, 0.05 eV at +3, 0.04 eV at +2, 0.04 eV at +1 and 0.03 eV at 0.", "HSE06 often makes so wide a gap too narrow, by a few tenths of an eV or, in the widest, by over 2 eV, so levels may lie further from one edge or both than is given, and one just inside the true gap may be missed."], "on DD-RSH-CAM": ["Our DFT code then relaxed the perfect cell and six of the defect's structures in DD-RSH-CAM, on the same lattice. The perfect cell's atoms moved by up to 0.01 Å, which gained 0.12 eV, and the defect's structures were given the same moves beforehand. The valence-band top and the gap of 5.19 eV are DD-RSH-CAM's by our DFT code for the crystal's own cell, whose atoms were relaxed likewise, but on a k-mesh and with its symmetry kept. That widened the gap by 0.04 eV. DD-RSH-CAM's share of exact exchange falls from 100% at short range to 25% at long range, which is the inverse of the crystal's electronic permittivity, and is half way between at 0.3 Å.", "At each structure's end our DFT code searched for a lower electronic state, with the net spin free. The atoms were held in that search, so it can miss a state that is lower only once they have moved. For the states that count it found none more than 0.03 eV lower.", "At a charge of +4 the defect was also relaxed from the structure and spin that it has in HSE06, which gave no clearly lower state that it holds tightly.", "With r²SCAN, VASP also relaxed the states that are stable or nearly so in a larger supercell, of 234 atoms whose images lie 13.5 Å apart, and corrected them likewise. That changed their energies by −0.10 eV at +4, +0.05 eV at +3, 0.00 eV at +2, −0.17 eV at +1 and −0.17 eV at 0. DD-RSH-CAM wasn't run in that cell, and its energies at those charges are given the same changes. Any other charge takes the change of the nearest one that was repeated.", "As the Fermi level rises through the gap, the defect's charge goes from +4 to +2, then 0. (+4/+2) lies 2.99 eV above the valence-band top and 2.20 eV below the conduction-band bottom. It takes more than one electron at once (negative U), and there the charge +3 lies 0.71 eV higher. (+2/0) lies 4.40 eV above the valence-band top and 0.79 eV below the conduction-band bottom. It takes more than one electron at once (negative U), and there the charge +1 lies 0.71 eV higher by a hydrogen-like estimate. No negative state was found to be stable in the gap.", "Counting from the valence-band top, the study from r²SCAN's energies, in HSE06's gap of 3.8 eV, has (+4/+2) at 1.79 eV; (+2/0) at 3.33 eV. That puts (+4/+2) 1.96 eV and (+2/0) 0.42 eV below HSE06's conduction-band bottom.", "At a charge of +2, it has 3 O at 1.42 Å, and one Ge atom has moved 1.1 Å away from it. At a charge of +4, it has 3 O at 1.28 Å, and one Ge atom has moved 1.6 Å away from it. At a charge of 0, it has 1 O at 1.20 Å, and one O atom has moved 0.8 Å away from it.", "The defect's own relaxation in DD-RSH-CAM gained 0.32 eV at +4, 0.13 eV at +3, 0.09 eV at +2, 0.11 eV at +1 and 0.07 eV at 0.", "In our tests on oxides of Zn, Cd or main-group metals, DD-RSH-CAM's gap was usually wider than the measured one, in nine of them by 0.7 eV on average. So this gap may be too wide, and levels may lie nearer one edge or both than is given."]}, "run_times": ["HSE06 single point, with a search for lower states, in our DFT code (96 atoms): 311 s on 8 vCPUs (AMD EPYC).", "HSE06 relaxation, with a search for lower states, in our DFT code, 7 runs (96 to 97 atoms): 208 to 1,938 s each on 8 vCPUs (AMD EPYC, Intel Xeon).", "HSE06 band edges of the host in our DFT code (6 atoms): 5 s on 16 vCPUs (AMD EPYC).", "HSE06 relaxation of the host's own cell in our DFT code (6 atoms): 18 s on 8 vCPUs (AMD EPYC).", "HSE06 band edges of the host in our DFT code (6 atoms): 11 s on 8 vCPUs (AMD EPYC).", "DD-RSH-CAM single point, with a search for lower states, in our DFT code (96 atoms): 430 s on 8 vCPUs (AMD EPYC).", "DD-RSH-CAM relaxation, with a search for lower states, in our DFT code, 7 runs (96 to 97 atoms): 293 to 2,639 s each on 8 vCPUs (AMD EPYC, Intel Xeon).", "DD-RSH-CAM band edges of the host in our DFT code (6 atoms): 8 s on 16 vCPUs (AMD EPYC).", "DD-RSH-CAM relaxation of the host's own cell in our DFT code (6 atoms): 23 s on 8 vCPUs (AMD EPYC).", "DD-RSH-CAM band edges of the host in our DFT code (6 atoms): 26 s on 8 vCPUs (AMD EPYC).", "HSE06 single point of a reference in our DFT code (4 atoms): 24 s on 8 vCPUs (AMD EPYC).", "r²SCAN single point, with a search for lower states, in our DFT code, 4 runs (96 to 97 atoms): 49 to 158 s each on 8 vCPUs (AMD EPYC, Intel Xeon).", "r²SCAN single point of a reference in our DFT code (4 atoms): 4 s on 8 vCPUs (AMD EPYC)."]}